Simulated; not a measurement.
{"formula": "ZrFe6Al6", "space_group": "Immm", "property": "electric field gradients and quadrupole couplings", "method": {"name": "r²SCAN", "program": "dft", "known_error": "In our tests on 74 crystals, none a known magnet or with a U, 83 quadrupole couplings lay typically 10% from the measured ones, but small ones can be far off, and in four salts with nearly degenerate d orbitals Fe's Mössbauer splittings were mostly 1.6 to 3 times too large."}, "notes": ["The gradients are for atoms at rest. Vzz is the tensor's principal value of largest size. A coupling is the size of eQVzz/h, for the isotope's tabulated quadrupole moment Q (Stone, IAEA, INDC(NDS)-0833, 2021). A site's number counts its element's sites in the structure's order.", "The gradients are those of the magnetic state, whose order, uneven filling of the orbitals or slight distortion can give a site a gradient or an asymmetry that the structure's symmetry forbids. Where it makes a site's atoms differ, the largest is given. An NQR line leaves out the hyperfine field of that order, which would split it.", "The remaining notes are on the crystal's structure and ground state.", "r²SCAN can give a metal moments that are too large, or that the real one lacks, and can choose the wrong order."], "caution": "Some of these results are doubtful; see the notes after them.", "values": {"sites": {"Zr": {"Vzz_1e21_V_per_m2": -3.07, "asymmetry": 0.15, "isotope": "91Zr", "quadrupole_coupling_size_MHz": 13.1, "highest_NQR_line_MHz": 3.9}, "Fe1": {"Vzz_1e21_V_per_m2": -6.07, "asymmetry": 0.33}, "Fe2": {"Vzz_1e21_V_per_m2": -5.74, "asymmetry": 0.23}, "Al1": {"Vzz_1e21_V_per_m2": 1.71, "asymmetry": 0.34, "Vzz_axis": "along b (along its bonds to Al and Zr)", "isotope": "27Al", "quadrupole_coupling_size_MHz": 6.07, "highest_NQR_line_MHz": 1.78}, "Al2": {"Vzz_1e21_V_per_m2": -3.48, "asymmetry": 0.78, "Vzz_axis": "along b", "isotope": "27Al", "quadrupole_coupling_size_MHz": 12.3, "highest_NQR_line_MHz": 3.38}, "Al3": {"Vzz_1e21_V_per_m2": -3.55, "asymmetry": 0.73, "Vzz_axis": "along b", "isotope": "27Al", "quadrupole_coupling_size_MHz": 12.6, "highest_NQR_line_MHz": 3.48}}}, "structure": {"cell": {"a": 4.925, "b": 8.499, "c": 8.518}, "sites": [["Zr", "2a", 0, 0, 0], ["Fe", "4h", 0, 0.2604, 0.5], ["Fe", "8k", 0.25, 0.25, 0.25], ["Al", "4g", 0, 0.3351, 0], ["Al", "4i", 0, 0, 0.3442], ["Al", "4j", 0.5, 0, 0.1866]], "relaxed_in": "r²SCAN", "starting_structure": "a calculated one from the Materials Project"}, "ground_state": {"method": "r²SCAN", "program": "dft", "energy_above_hull_meV_per_atom": 0, "magnetic_order": "ferromagnetic"}, "notes_on_the_results": {"notes": ["By Löwdin's projections, Al1's p orbital along the axis of Vzz holds 0.75 electrons, and the two across it 0.84 each on average; Al2's p orbital along the axis of Vzz holds 0.99 electrons, and the two across it 0.72 each on average; Al3's p orbital along the axis of Vzz holds 0.99 electrons, and the two across it 0.77 each on average. These counts move charge from anions to cations, so they compare only between sites with like neighbours, and to about 0.03 electron. In our tests such counts followed large changes of a gradient, but not always those of about 10%.", "At Zr, Fe1 and Fe2, a coarser mesh of k-points may change the gradient by up to a quarter, or by 0.04 × 10²¹ V/m² where it is small."]}, "run_times": {"this_property": ["r²SCAN single point with electric field gradients, 2 runs (13 atoms, spin-polarised): 36 s (500 k-points) and 59 s (1,215 k-points) on 16 vCPUs (AMD EPYC).", "r²SCAN single point (13 atoms, 576 k-points, spin-polarised): 48 s on 16 vCPUs (AMD EPYC).", "Together these used 38 vCPU-minutes."]}}